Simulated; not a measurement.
{"formula": "Mn2TiTe4", "space_group": "C2/m", "property": "magnetocrystalline anisotropy and orbital moments", "method": {"name": "r²SCAN with spin–orbit coupling, in the projected form, by second variation, summed by tetrahedra", "program": "dft", "known_error": "On 20 ferromagnetic metals in our tests, given their measured structures and orders, it had the measured easy direction for 16 and the anisotropy constant within a factor of two for 10, but another order can reverse its sign. r²SCAN has no unique form for spins that can tilt. On 60 random magnets with small cells, in the DFT code but with smearing, older PAW data and coarser k-meshes, the spin–orbit part in its multicollinear form, which we trust less, differed from the projected form's by a median of 21%, and had the other sign for 6. In the projected form, second variation came within 10% of self-consistent runs for 56 of the 58 of those that had both."}, "notes": ["The anisotropy field is 2K/M, the magnetic hardness is √(K/μ₀M²), and the bound on the energy product is for a coercivity as large as that field.", "The anisotropy is for 0 K, and includes the dipolar energy. We haven't tested the orbital moments against measurements.", "An element's sites are numbered as they come in the structure.", "The remaining notes are on the crystal's structure and ground state.", "r²SCAN can give a metal moments that are too large, or that the real one lacks, and can choose the wrong order."], "values": {"anisotropy_constant_MJ_per_m3": 0.27, "anisotropy_energy_meV_per_magnetic_atom": 0.1, "easy_axis": "[0.38 0 1]", "hard_axis": "[1 0 −0.91]", "direction_is_clear_of_the_k_point_error": true, "anisotropy_field_T": 1.1, "magnetic_hardness_parameter": 0.92, "bound_on_the_energy_product_kJ_per_m3": 81, "spin_magnetisation_T": 0.64, "orbital_moments_μB": {"spins along [0.38 0 1]": {"Mn": 0.036, "Ti": -0.022, "Te1": 0.042, "Te2": 0.015}, "spins along b": {"Mn": 0.034, "Ti": -0.05, "Te1": 0.027, "Te2": 0.019}}}, "structure": {"cell": {"a": 14.407, "b": 4.012, "c": 7.149, "beta": 118.03}, "sites": [["Mn", "4i", 0.2626, 0, 0.2896], ["Ti", "2a", 0, 0, 0], ["Te", "4i", 0.1123, 0, 0.4414], ["Te", "4i", 0.3671, 0, 0.0268]], "relaxed_in": "r²SCAN", "starting_structure": "a calculated one from the Alexandria database"}, "ground_state": {"method": "r²SCAN", "program": "dft", "energy_above_hull_meV_per_atom": 68, "magnetic_order": "ferromagnetic"}, "notes_on_the_results": {"notes": ["Spin–orbit coupling is added to the collinear state by second variation. In r²SCAN the spin moments within atomic spheres are Mn 4.29, Ti 1.01, Te1 −0.07, Te2 −0.04 μB. The magnetic atoms are taken to be those of Mn and Ti.", "The easiest direction is [0.38 0 1]. Spins along b cost 0.104 meV per magnetic atom more, and along [1 0 −0.91], the hardest, 0.506. The barrier between the first two is K = 0.273 MJ/m³, to within about 0.061 from the k-points and how they are summed.", "In meV per magnetic atom, the energy along b less that along [0.38 0 1] is made of +0.074 from spin–orbit coupling in second variation with smearing, +0.044 from removing the smearing and −0.014 from the dipolar fields between the atoms (without a sample's shape). Half the change in each element's spin–orbit energy is Mn −0.031, Ti −0.024, Te +0.042. That splits what two elements cause together equally between them, and would add up to the first part if second order were exact. Here the shares add up to −0.013, which is far from it, so they are at best a rough guide to which element causes the anisotropy.", "Orbital moments are means over a site's atoms, projected on orthogonalised (Löwdin) atomic orbitals, in second variation, and positive where parallel to the atom's spin.", "The dipolar part is summed over the spin density of the run without spin–orbit coupling. It leaves out each atom's field on itself, taking an atom to be all the points that lie nearest to it.", "In its projected form, r²SCAN sees the spin density only along the direction that is being tested, so a tilt of the spins away from that direction has no exchange field.", "The finest k-mesh has 6,561 points. The directions' energies are summed on it by tetrahedra, which have no smearing but converge more slowly with the k-mesh. The density, the spin and orbital moments and the elements' shares have a Gaussian smearing of 0.1 eV. The PAW data and the cutoff, of 528 eV, are the defaults of the DFT code."]}, "run_times": {"this_property": ["r²SCAN single point (7 atoms, 243 k-points, spin-polarised): 19 s on 8 vCPUs (Intel Xeon).", "NumPy and SciPy, dipolar sum over the spin density: 2 s on 8 vCPUs (Intel Xeon).", "r²SCAN single point with force-theorem magnetic anisotropy, continued from the converged state, 2 runs (7 atoms, 243 k-points, spin-polarised): 2.5 min (1,944-point k-mesh for the non-self-consistent bands) and 5.7 min (6,561-point k-mesh for the non-self-consistent bands) on 8 vCPUs (Intel Xeon).", "Together these used 68 vCPU-minutes."]}}